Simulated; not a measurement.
{"formula": "ScTi5Zn6", "space_group": "C2/m", "property": "orbital make-up of the electronic states", "method": {"name": "r²SCAN, with Löwdin's projections of the states", "program": "our DFT code", "known_error": "In our tests on 61 crystals, our DFT code and VASP agreed within 0.05 eV on a centre and 1 point on a share nine times in ten, but another choice of orbitals often changes a share by 10 to 60% of itself, and typically moves a centre by 0.1 eV, or by 0.3 for an early metal's d and 0.7 for a metal's p."}, "notes": ["Our DFT code projects the states on free atoms' orbitals, made orthogonal by Löwdin's method, and our own script averages over energy, so counts and shares are approximate.", "A shell's centre is the mean energy of the middle 80% of its filled states, over all its element's atoms, and its marks are the means around their 10% and 90% points. Its count includes its share of the bonds, so a formally empty shell has one too.", "In our tests against measurement (in arXiv:1505.05245 and arXiv:2007.11150), r²SCAN put the d states of Zn and Cd 1.6 to 3.2 eV too high.", "Energies are from the Fermi level, and states are counted down to −17 eV. A shell may have gaps between its marks, so its centre is a mean and needn't be a level. Weight in a distant band can pull a mark far out, and the centre too.", "Densities of states are of both spins, and are converged to about 5%, except beside narrow peaks and in dips. Those at the Fermi level are averaged over about 0.1 eV, so beside a steep edge they take in its tail.", "The rest of the states lies in shells that aren't named, such as most elements' outer s, or in no orbital, as between the atoms. Most metals' empty p shells aren't projected on, so their neighbours' counts and shares take in part of that weight.", "The d shell of Sc is wide enough to take in part of the neighbours' states, so its weight in the filled states and at the Fermi level can be too high.", "The remaining notes are on the crystal's structure and ground state.", "r²SCAN can give a metal moments that are too large, or that the real one lacks, and can choose the wrong order."], "values": {"filled_shells": {"Sc 3d": {"electrons_per_atom": 2.3, "centre_eV": -1.74, "lower_mark_eV": -5.1, "upper_mark_eV": -0.3}, "Ti 3d": {"electrons_per_atom": 3.2, "centre_eV": -1.45, "lower_mark_eV": -4.3, "upper_mark_eV": -0.4}, "Zn 3d": {"electrons_per_atom": 9.9, "centre_eV": -7.33, "lower_mark_eV": -7.6, "upper_mark_eV": -7.1}}, "states_at_the_fermi_level_per_eV_per_atom": 0.32, "mean_states_per_eV_per_atom_in_ranges_from_the_fermi_level": {"−1.5 to 0 eV": 0.79, "−0.3 to 0 eV": 0.45, "0 to 0.3 eV": 0.39, "0 to 1.5 eV": 0.9}, "shares_at_the_fermi_level_percent": {"Ti 3d": 70, "Sc 3d": 10, "Zn 3d": 1, "the rest": 19}, "states_at_the_fermi_level_per_eV_per_atom_of_its_element": {"Sc 3d": 0.4, "Ti 3d": 0.54, "Zn 3d": 0.006}}, "structure": {"cell": {"a": 14.316, "b": 6.024, "c": 4.633, "beta": 107.27}, "sites": [["Sc", "2a", 0, 0, 0], ["Ti", "2b", 0, 0.5, 0], ["Ti", "4i", 0.1675, 0, 0.6202], ["Ti", "4i", 0.331, 0, 0.3816], ["Zn", "4h", 0, 0.2599, 0.5], ["Zn", "8j", 0.1704, 0.2551, 0.1137]], "relaxed_in": "r²SCAN", "starting_structure": "a calculated one from the Alexandria database"}, "ground_state": {"method": "r²SCAN", "program": "our DFT code", "energy_above_hull_meV_per_atom": 34, "magnetic_order": "antiferromagnetic"}, "notes_on_the_results": {"notes": ["Within 1.5 eV of the Fermi level the density of states, per eV and atom and averaged over about 0.1 eV, is highest (1.33) at +1.40 eV. Within 1.5 eV of the Fermi level it is lowest (0.32) at the Fermi level.", "The remaining notes are on the crystal's structure and ground state.", "The crystal's relaxation began in space group Immm with 12 atoms in the primitive cell, and didn't keep that symmetry."]}, "run_times": {"this_property": ["Our DFT code, r²SCAN single point with density of states (24 atoms, 196 k-points, 1,152-point k-mesh for the density of states, spin-polarised): 3.4 min on 16 vCPUs (AMD EPYC)."]}}